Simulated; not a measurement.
{"formula": "Cu4Ga3", "space_group": "R-3", "property": "plasma frequency and Fermi velocity", "method": {"name": "r²SCAN", "program": "The DFT code and BoltzTraP2 26.3.1", "known_error": "In our tests on 28 metals, its plasma frequencies missed the measured ones by 13% in the median and were mostly too high, most of all in the magnets Fe and FeSn, at 1.7 and 2.6 times the measured."}, "notes": ["BoltzTraP2 interpolated the bands from 4123 irreducible k-points. The sums over the Fermi surface are at 300 K, without spin–orbit coupling. The plasma frequency is Drude's, unscreened. All electrons are taken to have one mean free path λ, which isn't calculated. Correlations that make electrons heavier are left out."], "structure": {"cell": {"a": 11.054, "c": 5.168}, "sites": [["Cu", "3a", 0, 0, 0], ["Cu", "3b", 0, 0, 0.5], ["Cu", "18f", 0.0528, 0.2534, 0.2013], ["Ga", "18f", 0.0494, 0.2299, 0.7066]], "relaxed_in": "r²SCAN", "starting_structure": "a calculated one from the Alexandria database"}, "values": {"plasma_frequency_eV": 6.58, "rms_fermi_velocity_1e5_m_per_s": 9.15, "resistivity_times_mean_free_path_1e-16_ohm_m2": 11.3, "lowest_plasma_frequency_eV": 6.48, "highest_plasma_frequency_eV": 6.77, "resistivity_times_mean_free_path_along_best_axis_1e-16_ohm_m2": 10.3, "resistivity_times_mean_free_path_along_worst_axis_1e-16_ohm_m2": 11.9}, "ground_state": {"method": "r²SCAN", "program": "dft", "energy_above_hull_meV_per_atom": 104, "magnetic_order": "none"}, "notes_on_the_results": {"notes": ["The plasma frequency is 6.48 eV in the ab plane and 6.77 along c, with a root mean square of 6.58. On their own k-mesh, these sums have 0.26 states per eV and atom at the Fermi level.", "The resistivity times λ is 11.9 × 10⁻¹⁶ Ω m² in the ab plane and 10.3 along c, with a harmonic mean of 11.3."]}, "run_times": {"this_property": ["r²SCAN single point with band energies, 14 runs (14 atoms, 288 k-points): from 14 s (bands at 320 k-points) to 82 s (bands at 825 k-points) on 16 vCPUs, summing to 9.7 min.", "BoltzTraP2, band interpolation and Boltzmann transport, 4 runs (14 atoms, 6 bands): from 20 s (192 irreducible k-points) to 33 s (1,462 irreducible k-points) on 4 vCPUs (AMD EPYC), summing to 1.7 min.", "BoltzTraP2, band interpolation and Boltzmann transport (14 atoms, 6 bands, 4,123 irreducible k-points): 39 s on 32 vCPUs (AMD EPYC).", "Together these used 3.0 vCPU-hours."]}}